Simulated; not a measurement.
{"material": "amorphous SiO₂/largely crystalline HfO₂ with an oxide layer of 75% Pb and 25% Cs", "family": "dipole layers between amorphous silica and largely crystalline hafnia", "design": {"dopant": "Cs", "codopant": "Pb", "share": 75}, "added_cations_1e14_per_cm2": {"Cs": 1.81, "Pb": 5.44}, "method": "Learned potentials made this structure. NEP89 quenched the two films, and PET-MAD relaxed them, and then, with every mass set to 25 u, melted the middle of the stack at 5000 K, held it at 3200 K for 4.5 ps, cooled it to 1400 K in 9 ps and then to 100 K, and relaxed it. r²SCAN at 500 eV (PAW, Γ point, dipole correction) then relaxed it for up to 12 steps, towards 0.12 eV/Å. Atoms tagged 0 stayed where the potentials put them, and those tagged 2 moved as one body. The undoped stacks' and crystalline oxides' values were calculated beforehand in the DFT code, with the same PAW files. A threshold shift is the vacuum step of a blank, which is the same stack with a layer of HfO₂, less this stack's.", "check_against_measurements": "This method missed its check: for six elements, differences between mean shifts were 0.32 V off, where 0.25 was allowed and predicting no change gives 0.44. That supports a large change's direction, and not its size. The other quantities are unchecked. No measured shift was compared for Cs. No measured shift was compared for Pb.", "limits": "There is no silicon channel, gate metal or fixed charge, and the layer was put at the interface by hand. The potentials have no explicit long-range electrostatics. PET-MAD's energies favour large dipoles more than r²SCAN's do, so it probably exaggerates differences between layers. The slab's free faces can set its gap. The melt's height is fixed by an assumed volume for each oxide, which the added thickness mostly repeats.", "note": "This is one small glass. Its step scatters from glass to glass by 0.6 to 1.2 V, depending on the layer, so only the mean of many is a prediction. A state's shares are as the DFT code divides it among the atoms, and another division would give other shares.", "zero_of_the_shifts": "The blank only adds HfO₂ to HfO₂, which should shift nothing, yet its vacuum step lies 0.26 ± 0.05 V from that of the stack with no layer, for an unknown cause. So the zero of these shifts is unsure by about that much, and those from the blank were mostly more negative than the measured ones.", "threshold_shift_of_all_cells_V": {"mean": -1.32, "standard_error": 0.08, "cells": 127, "mean_from_the_stack_with_no_layer": -1.052}, "r2SCAN": {"vacuum_step_hafnia_less_silica_eV": -0.249, "slab_gap_eV": 3.187, "highest_filled_state_shares": {"O": 0.72, "Si": 0.01, "Hf": 0.02, "Pb": 0.25, "Cs": 0.01}, "lowest_empty_state_shares": {"O": 0.39, "Si": 0.01, "Hf": 0.03, "Pb": 0.54, "Cs": 0.02}, "threshold_shift_V": -1.295, "largest_force_left_eV_per_angstrom": 0.23, "dopants": {"Cs": {"effective_coordination_number": 5.5, "oxygen_bond_angstrom": 3.15, "share_of_its_oxygens_on_Si": 0.77, "share_of_its_oxygens_on_Hf": 0.23}, "Pb": {"effective_coordination_number": 3.51, "oxygen_bond_angstrom": 2.341, "share_of_its_oxygens_on_Si": 0.5, "share_of_its_oxygens_on_Hf": 0.62}}, "Si_O_Si_bridges": 44, "oxygens_on_one_Si": 8, "O_O_bonds": 0}, "structure_from_the_learned_potentials": {"cell_angstrom": [10.5, 10.5, 30.0], "elements": "O Si Si Si O O O Si O O O O O O O Si O O Si Si O O Si O O Si O O Si O Si O Si O Si O O O Si O O O O O Si Si O O O Si O O O O Si O O Si O O O O O Si O Si O Si Si Si O O O O O Hf O Hf O O Hf Hf Hf Hf Hf O O O Hf O O O O Hf O Hf O O O O O O O O O O O O O Hf O Hf Hf O Hf Hf O O O O Hf Hf O O O Hf O O Hf O Hf Hf Hf O O O Hf O O O O Hf O O Pb Cs Pb O O Pb O O O Pb Cs O Pb O Pb", "tags": "111010100110101011000100100011101000011111101111011010101000010100111010111121111111212121222221221212221222122122211111211122211122221122122121111111111111111", "positions_angstrom": [[2.59, 9.451, 11.853], [5.602, 9.322, 10.156], [6.702, 7.256, 11.792], [6.634, 8.382, 7.577], [3.854, 1.42, 15.89], [3.826, 2.789, 8.892], [8.303, 7.252, 11.54], [9.465, 2.589, 8.344], [0.504, 2.255, 7.881], [8.543, 9.778, 12.124], [1.985, 8.36, 9.431], [0.215, 10.23, 7.838], [4.14, 9.79, 9.696], [9.564, 5.928, 6.157], [6.114, 10.302, 11.353], [0.152, 10.073, 6.203], [9.862, 4.261, 11.356], [4.562, 4.36, 10.722], [8.408, 1.641, 5.908], [4.251, 2.934, 7.352], [5.741, 6.997, 7.579], [5.56, 7.805, 10.781], [5.97, 5.375, 7.5], [7.142, 5.053, 6.436], [7.241, 3.474, 10.956], [5.689, 0.572, 6.17], [8.088, 7.968, 7.033], [10.138, 7.206, 8.468], [8.78, 3.036, 11.206], [1.655, 4.486, 12.639], [6.152, 4.595, 10.553], [8.391, 1.663, 7.543], [3.34, 3.36, 10.328], [6.766, 9.087, 9.019], [2.854, 0.858, 6.216], [1.548, 0.157, 5.543], [4.211, 0.313, 5.5], [1.592, 0.498, 9.995], [0.581, 7.605, 9.731], [10.284, 8.171, 13.249], [6.375, 5.684, 11.788], [8.804, 2.103, 12.5], [1.869, 4.04, 10.087], [4.683, 4.481, 7.053], [2.591, 9.659, 10.278], [7.021, 9.898, 12.637], [7.037, 0.506, 13.798], [9.313, 2.231, 9.905], [3.076, 2.492, 6.29], [2.739, 3.29, 13.158], [0.86, 6.315, 10.721], [6.43, 4.784, 8.935], [10.256, 8.676, 10.608], [9.149, 4.119, 7.948], [9.41, 8.407, 11.948], [2.651, 0.53, 7.826], [6.555, 8.328, 13.074], [9.586, 7.378, 6.934], [9.504, 0.503, 5.509], [8.792, 3.213, 5.509], [6.974, 1.133, 5.319], [3.112, 2.511, 11.725], [6.045, 9.573, 6.664], [2.284, 1.313, 15.578], [5.433, 1.809, 7.206], [8.686, 4.574, 6.454], [3.991, 3.958, 13.88], [8.194, 1.717, 13.988], [0.904, 4.765, 11.192], [1.196, 0.878, 8.46], [7.458, 2.979, 14.641], [10.424, 8.464, 6.037], [8.423, 2.688, 20.948], [3.097, 5.474, 18.96], [3.213, 0.227, 18.91], [8.412, 6.669, 19.47], [10.164, 1.307, 22.866], [3.14, 4.101, 20.535], [4.947, 7.934, 20.951], [8.427, 5.216, 20.873], [4.901, 1.422, 19.433], [10.164, 4.079, 20.52], [10.196, 9.371, 20.516], [6.644, 9.323, 20.529], [6.664, 5.086, 24.254], [1.379, 5.219, 20.723], [4.915, 9.038, 24.619], [4.919, 5.189, 20.659], [4.915, 7.67, 23.148], [3.217, 2.735, 19.037], [3.16, 3.836, 22.668], [6.664, 6.554, 22.86], [10.167, 3.835, 22.671], [10.163, 5.084, 24.257], [3.162, 1.306, 22.863], [8.314, 1.408, 19.256], [4.911, 3.789, 24.619], [1.416, 9.035, 24.62], [10.082, 5.498, 18.936], [10.163, 6.554, 22.864], [4.886, 10.488, 20.867], [1.416, 3.788, 24.631], [1.413, 0.977, 24.681], [8.414, 0.981, 24.68], [3.187, 8.027, 19.075], [8.41, 6.233, 24.678], [6.671, 3.833, 22.671], [4.915, 0.979, 24.673], [1.44, 0.009, 20.725], [4.914, 2.42, 23.147], [6.671, 9.083, 22.665], [1.464, 1.457, 19.222], [1.413, 7.669, 23.146], [1.413, 6.231, 24.678], [8.414, 7.672, 23.146], [1.306, 6.72, 19.24], [4.906, 2.682, 21.032], [1.63, 6.972, 17.155], [10.264, 0.2, 18.88], [1.393, 7.957, 20.952], [10.164, 10.332, 24.251], [3.164, 9.367, 20.569], [1.407, 2.674, 20.94], [6.59, 2.707, 19.047], [3.166, 6.555, 22.864], [6.666, 10.335, 24.25], [10.166, 9.084, 22.664], [8.43, 10.429, 20.685], [6.674, 4.083, 20.524], [8.404, 7.935, 21.043], [1.413, 2.422, 23.155], [8.416, 2.424, 23.153], [3.163, 10.331, 24.25], [8.419, 3.789, 24.63], [10.071, 7.992, 19.039], [6.741, 7.962, 19.029], [3.163, 5.084, 24.255], [6.668, 1.306, 22.86], [8.551, 1.383, 17.242], [4.916, 6.231, 24.681], [8.417, 9.038, 24.621], [5.031, 6.67, 19.191], [3.163, 9.083, 22.663], [4.648, 6.723, 17.134], [0.846, 0.01, 13.006], [8.736, 6.121, 14.731], [5.322, 3.128, 15.564], [1.326, 1.741, 16.888], [1.951, 2.287, 14.205], [3.287, 8.64, 16.917], [9.502, 1.187, 14.782], [6.78, 5.476, 18.949], [6.557, 0.229, 18.997], [9.784, 10.123, 16.554], [3.217, 7.069, 13.184], [1.718, 10.338, 15.147], [2.988, 5.261, 16.763], [10.191, 2.753, 18.968], [9.849, 2.992, 16.567]]}, "structure_after_r2SCAN": {"cell_angstrom": [10.5, 10.5, 30.0], "elements": "O Si Si Si O O O Si O O O O O O O Si O O Si Si O O Si O O Si O O Si O Si O Si O Si O O O Si O O O O O Si Si O O O Si O O O O Si O O Si O O O O O Si O Si O Si Si Si O O O O O Hf O Hf O O Hf Hf Hf Hf Hf O O O Hf O O O O Hf O Hf O O O O O O O O O O O O O Hf O Hf Hf O Hf Hf O O O O Hf Hf O O O Hf O O Hf O Hf Hf Hf O O O Hf O O O O Hf O O Pb Cs Pb O O Pb O O O Pb Cs O Pb O Pb", "tags": "111010100110101011000100100011101000011111101111011010101000010100111010111121111111212121222221221212221222122122211111211122211122221122122121111111111111111", "positions_angstrom": [[2.591, 9.456, 11.842], [5.572, 9.301, 10.122], [6.737, 7.265, 11.781], [6.634, 8.382, 7.577], [3.528, 1.768, 16.397], [3.826, 2.789, 8.892], [8.343, 7.281, 11.603], [9.465, 2.589, 8.344], [0.504, 2.255, 7.881], [8.462, 9.828, 12.089], [1.957, 8.367, 9.424], [0.215, 10.23, 7.838], [4.111, 9.735, 9.641], [9.564, 5.928, 6.157], [6.029, 10.319, 11.297], [0.152, 10.073, 6.203], [9.874, 4.262, 11.335], [4.552, 4.404, 10.702], [8.408, 1.641, 5.908], [4.251, 2.934, 7.352], [5.741, 6.997, 7.579], [5.588, 7.79, 10.753], [5.97, 5.375, 7.5], [7.142, 5.053, 6.436], [7.24, 3.488, 10.916], [5.689, 0.572, 6.17], [8.088, 7.968, 7.033], [10.138, 7.206, 8.468], [8.774, 3.06, 11.174], [1.676, 4.558, 12.613], [6.149, 4.611, 10.55], [8.391, 1.663, 7.543], [3.336, 3.392, 10.32], [6.766, 9.087, 9.019], [2.854, 0.858, 6.216], [1.548, 0.157, 5.543], [4.211, 0.313, 5.5], [1.598, 0.508, 9.99], [0.549, 7.634, 9.738], [10.331, 8.369, 13.222], [6.397, 5.7, 11.766], [8.747, 2.085, 12.425], [1.87, 4.081, 10.07], [4.683, 4.481, 7.053], [2.577, 9.654, 10.27], [6.933, 9.914, 12.575], [6.863, 0.544, 13.708], [9.319, 2.236, 9.894], [3.076, 2.492, 6.29], [2.769, 3.38, 13.155], [0.822, 6.352, 10.729], [6.43, 4.784, 8.935], [10.209, 8.729, 10.566], [9.149, 4.119, 7.948], [9.403, 8.507, 11.941], [2.651, 0.53, 7.826], [6.511, 8.351, 13.04], [9.586, 7.378, 6.934], [9.504, 0.503, 5.509], [8.792, 3.213, 5.509], [6.974, 1.133, 5.319], [3.117, 2.565, 11.729], [6.045, 9.573, 6.664], [2.085, 1.506, 15.647], [5.433, 1.809, 7.206], [8.686, 4.574, 6.454], [4.021, 4.045, 13.867], [7.994, 1.775, 13.84], [0.903, 4.801, 11.182], [1.196, 0.878, 8.46], [7.271, 3.074, 14.406], [10.424, 8.464, 6.037], [7.471, 2.712, 20.446], [2.19, 5.441, 18.5], [2.244, 0.175, 18.404], [7.488, 6.658, 19.003], [9.243, 1.321, 22.365], [2.234, 4.096, 20.089], [4.026, 7.963, 20.46], [7.508, 5.233, 20.398], [3.953, 1.436, 18.744], [9.248, 4.094, 20.056], [9.27, 9.349, 20.014], [5.718, 9.357, 20.016], [5.743, 5.1, 23.754], [0.448, 5.234, 20.237], [3.994, 9.052, 24.118], [4.008, 5.221, 20.208], [3.994, 7.684, 22.648], [2.261, 2.73, 18.65], [2.239, 3.85, 22.168], [5.743, 6.568, 22.359], [9.246, 3.85, 22.171], [9.242, 5.099, 23.757], [2.241, 1.321, 22.363], [7.357, 1.46, 18.788], [3.99, 3.803, 24.118], [0.496, 9.049, 24.12], [9.15, 5.465, 18.422], [9.242, 6.569, 22.364], [3.969, 10.508, 20.253], [0.495, 3.802, 24.13], [0.492, 0.992, 24.18], [7.493, 0.995, 24.179], [2.277, 7.977, 18.592], [7.489, 6.247, 24.177], [5.75, 3.848, 22.171], [3.994, 0.993, 24.172], [0.497, -0.006, 20.26], [3.994, 2.434, 22.647], [5.75, 9.097, 22.165], [0.573, 1.443, 18.794], [0.492, 7.684, 22.645], [0.492, 6.245, 24.178], [7.494, 7.686, 22.646], [0.401, 6.692, 18.756], [4.028, 2.686, 20.484], [0.722, 6.843, 16.665], [9.361, 0.17, 18.312], [0.461, 7.954, 20.436], [9.243, 10.346, 23.751], [2.259, 9.368, 20.064], [0.478, 2.698, 20.497], [5.672, 2.747, 18.491], [2.245, 6.57, 22.363], [5.745, 10.349, 23.75], [9.245, 9.098, 22.164], [7.528, 10.452, 20.168], [5.732, 4.076, 20.044], [7.502, 7.956, 20.535], [0.492, 2.436, 22.654], [7.495, 2.438, 22.652], [2.242, 10.345, 23.75], [7.498, 3.804, 24.129], [9.147, 7.969, 18.511], [5.814, 7.957, 18.544], [2.242, 5.098, 23.755], [5.747, 1.32, 22.36], [7.603, 1.58, 16.76], [3.995, 6.246, 24.18], [7.496, 9.052, 24.121], [4.115, 6.654, 18.738], [2.242, 9.097, 22.163], [3.809, 6.562, 16.675], [0.903, 0.109, 12.985], [8.909, 6.48, 14.92], [5.33, 3.334, 15.701], [0.795, 1.853, 16.625], [1.97, 2.442, 14.225], [2.386, 8.51, 16.414], [9.243, 1.199, 14.714], [5.861, 5.459, 18.469], [5.689, 0.238, 18.449], [8.512, 10.136, 16.262], [3.461, 7.028, 13.084], [1.864, 10.527, 15.009], [2.18, 5.107, 16.32], [9.3, 2.711, 18.546], [9.328, 3.072, 16.248]]}, "run_times": ["melt and quench of 2 cells with the learned potential PET-MAD, 64 runs (159 atoms): 3,173 to 6,071 s each on 4 vCPUs (AMD EPYC).", "r²SCAN relaxation, 127 runs (159 atoms): 117 to 1,198 s each on 16 vCPUs (AMD EPYC, Intel Xeon).", "HSE06 single point, 4 runs (159 atoms): 474 to 796 s each on 16 vCPUs (AMD EPYC, Intel Xeon)."]}